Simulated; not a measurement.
{"material": "amorphous SiO₂/largely crystalline HfO₂ with an oxide layer of 75% In and 25% Lu", "family": "dipole layers between amorphous silica and largely crystalline hafnia", "design": {"dopant": "In", "codopant": "Lu", "share": 25}, "added_cations_1e14_per_cm2": {"In": 5.44, "Lu": 1.81}, "method": "Learned potentials made this structure. NEP89 quenched the two films, and PET-MAD relaxed them, and then, with every mass set to 25 u, melted the middle of the stack at 5000 K, held it at 3200 K for 4.5 ps, cooled it to 1400 K in 9 ps and then to 100 K, and relaxed it. r²SCAN at 500 eV (PAW, Γ point, dipole correction) then relaxed it for up to 12 steps, towards 0.12 eV/Å. Atoms tagged 0 stayed where the potentials put them, and those tagged 2 moved as one body. The undoped stacks' and crystalline oxides' values were calculated beforehand in the DFT code, with the same PAW files. A threshold shift is the vacuum step of a blank, which is the same stack with a layer of HfO₂, less this stack's.", "check_against_measurements": "This method missed its check: for six elements, differences between mean shifts were 0.32 V off, where 0.25 was allowed and predicting no change gives 0.44. That supports a large change's direction, and not its size. The other quantities are unchecked. No measured shift was compared for In. No measured shift was compared for Lu.", "limits": "There is no silicon channel, gate metal or fixed charge, and the layer was put at the interface by hand. The potentials have no explicit long-range electrostatics. PET-MAD's energies favour large dipoles more than r²SCAN's do, so it probably exaggerates differences between layers. The slab's free faces can set its gap. The melt's height is fixed by an assumed volume for each oxide, which the added thickness mostly repeats.", "note": "This is one small glass. Its step scatters from glass to glass by 0.6 to 1.2 V, depending on the layer, so only the mean of many is a prediction. A state's shares are as the DFT code divides it among the atoms, and another division would give other shares.", "zero_of_the_shifts": "The blank only adds HfO₂ to HfO₂, which should shift nothing, yet its vacuum step lies 0.26 ± 0.05 V from that of the stack with no layer, for an unknown cause. So the zero of these shifts is unsure by about that much, and those from the blank were mostly more negative than the measured ones. This layer's mean shift is negative from the blank and positive from the stack with no layer, so the calculation doesn't show which way it moves a threshold.", "threshold_shift_of_all_cells_V": {"mean": -0.205, "standard_error": 0.072, "cells": 127, "mean_from_the_stack_with_no_layer": 0.057}, "r2SCAN": {"vacuum_step_hafnia_less_silica_eV": -2.184, "slab_gap_eV": 2.991, "highest_filled_state_shares": {"O": 0.92, "Si": 0.02, "Hf": 0.0, "In": 0.01, "Lu": 0.04}, "lowest_empty_state_shares": {"O": 0.57, "Si": 0.04, "Hf": 0.06, "In": 0.31, "Lu": 0.01}, "threshold_shift_V": -0.202, "largest_force_left_eV_per_angstrom": 0.111, "dopants": {"In": {"effective_coordination_number": 4.81, "oxygen_bond_angstrom": 2.131, "share_of_its_oxygens_on_Si": 0.45, "share_of_its_oxygens_on_Hf": 0.59}, "Lu": {"effective_coordination_number": 5.68, "oxygen_bond_angstrom": 2.205, "share_of_its_oxygens_on_Si": 0.4, "share_of_its_oxygens_on_Hf": 0.6}}, "Si_O_Si_bridges": 40, "oxygens_on_one_Si": 16, "O_O_bonds": 0}, "structure_from_the_learned_potentials": {"cell_angstrom": [10.5, 10.5, 29.0], "elements": "O Si Si Si O O O Si O O O Si Si O Si O Si Si Si O Si O O Si O O O Si Si O O O O O Si O O Si O O Si O O O O Si O O Si O O O O Si O Si O O O Si Si O O Si O O O O O O O O Hf O O Hf O O O O Hf O O Hf Hf O Hf O O O Hf O Hf O O O O O Hf O Hf O O O Hf O O Hf O O Hf Hf O O Hf O O O O Hf Hf O O O O Hf O Hf O O Hf O O O Hf O O O Hf O Hf O O Hf In O O O O O O O O In In O In In O In O Lu Lu O", "tags": "11100011111001000110111001011001110001011000001100101011000001110010000121212211121221122211111221212111221211112122221122111122221211222222112111111111111111111111", "positions_angstrom": [[5.689, 3.579, 11.569], [5.361, 4.942, 10.702], [6.553, 7.119, 9.149], [1.159, 3.825, 5.976], [6.919, 7.622, 5.992], [6.469, 1.469, 6.214], [10.274, 4.185, 9.948], [9.295, 3.511, 11.068], [8.98, 5.736, 14.143], [7.43, 0.124, 11.016], [3.892, 9.026, 11.249], [8.874, 3.632, 6.302], [10.361, 4.846, 8.477], [5.467, 1.381, 13.207], [3.841, 4.795, 5.78], [1.033, 4.197, 7.563], [7.846, 0.888, 6.891], [8.28, 0.989, 9.991], [3.454, 10.284, 10.277], [4.77, 3.497, 5.381], [7.932, 4.824, 13.312], [9.878, 0.687, 10.133], [5.992, 8.444, 12.77], [8.081, 8.376, 6.876], [1.217, 0.791, 8.213], [8.46, 4.712, 11.804], [1.856, 8.238, 7.394], [2.165, 0.456, 16.089], [0.584, 10.435, 9.419], [8.982, 2.022, 6.595], [10.392, 9.069, 8.846], [6.644, 5.666, 9.969], [5.922, 8.124, 10.198], [6.516, 5.536, 13.616], [2.26, 1.358, 7.11], [3.602, 4.779, 7.379], [3.718, 9.927, 8.604], [8.807, 6.18, 15.696], [2.317, 4.683, 5.188], [8.213, 2.589, 10.287], [4.674, 2.318, 12.148], [7.567, 8.204, 8.435], [1.594, 2.268, 5.962], [10.159, 4.002, 5.35], [4.715, 6.122, 5.459], [6.066, 3.047, 6.264], [4.704, 6.25, 11.593], [4.058, 1.236, 10.935], [0.318, 7.854, 7.869], [0.245, 6.421, 8.643], [1.831, 10.264, 10.441], [8.157, 9.908, 6.335], [0.591, 3.836, 14.658], [4.162, 3.597, 8.322], [8.021, 3.312, 14.016], [5.074, 7.934, 11.536], [7.372, 3.883, 5.74], [3.384, 2.216, 7.923], [7.768, 0.681, 8.476], [3.17, 9.232, 7.227], [5.41, 7.195, 6.468], [4.173, 4.297, 9.772], [8.961, 0.45, 14.005], [0.93, 5.307, 15.187], [5.585, 6.609, 7.983], [2.811, 0.039, 6.334], [3.674, 3.29, 13.044], [9.612, 7.793, 6.749], [8.996, 4.578, 7.624], [4.389, 8.449, 6.536], [5.712, 3.369, 7.836], [4.266, 6.907, 14.572], [4.191, 10.484, 23.383], [6.641, 9.877, 14.912], [5.663, 10.485, 21.998], [0.038, 1.802, 17.569], [2.898, 8.741, 23.756], [8.183, 6.983, 21.804], [4.661, 6.577, 18.634], [4.21, 8.806, 19.864], [2.788, 3.31, 19.671], [8.186, 3.484, 21.805], [9.218, 2.524, 16.29], [4.191, 3.484, 23.386], [6.775, 5.237, 22.29], [7.038, 8.726, 20.208], [8.347, 6.923, 19.751], [5.658, 6.985, 21.996], [0.092, 1.734, 23.807], [0.091, 8.735, 23.809], [5.74, 1.732, 18.628], [1.687, 3.032, 17.932], [8.378, 3.613, 19.756], [9.478, 1.943, 19.294], [9.437, 5.255, 19.491], [2.937, 10.485, 21.798], [5.339, 8.733, 23.812], [8.21, 7.715, 15.611], [9.443, 3.484, 23.387], [2.164, 5.229, 20.077], [1.524, 5.239, 22.284], [4.21, 1.687, 19.95], [4.458, 3.694, 18.474], [10.047, 2.692, 12.252], [1.528, 1.736, 22.283], [0.407, 6.988, 21.994], [1.706, 1.628, 20.186], [6.778, 1.734, 22.292], [7.07, 1.717, 20.182], [9.533, 10.459, 17.667], [5.004, 0.035, 15.926], [2.959, 7.091, 19.591], [5.663, 3.485, 21.999], [6.893, 5.204, 20.086], [1.527, 8.737, 22.282], [0.412, 10.486, 21.993], [0.089, 5.236, 23.809], [5.336, 5.236, 23.812], [2.179, 7.484, 17.819], [6.031, 5.268, 17.972], [9.441, 6.985, 23.386], [8.189, 10.478, 21.806], [1.716, 8.848, 20.079], [7.106, 7.077, 18.193], [10.273, 5.859, 16.308], [8.414, 10.425, 19.568], [2.935, 3.487, 21.802], [9.446, 10.482, 23.385], [8.149, 5.237, 23.76], [8.152, 1.737, 23.761], [9.918, 2.304, 14.195], [2.895, 5.241, 23.755], [4.478, 0.07, 18.004], [5.964, 1.698, 16.54], [6.776, 8.735, 22.289], [2.931, 6.994, 21.8], [0.41, 3.487, 21.994], [2.899, 1.738, 23.755], [4.188, 6.986, 23.384], [5.339, 1.734, 23.812], [3.038, 0.03, 19.636], [9.455, 8.588, 19.488], [8.149, 8.734, 23.762], [5.704, 8.64, 18.543], [9.197, 9.624, 15.546], [5.243, 4.445, 16.056], [1.785, 0.216, 17.735], [2.376, 5.221, 15.998], [1.263, 6.546, 14.242], [7.07, 3.416, 18.197], [0.781, 1.118, 15.554], [3.363, 1.576, 15.958], [3.046, 9.762, 15.421], [3.361, 3.552, 16.566], [7.203, 3.236, 15.95], [6.907, 10.406, 18.328], [4.472, 5.024, 13.843], [6.179, 7.704, 14.748], [5.265, 8.573, 16.572], [7.02, 0.03, 12.959], [0.522, 8.797, 15.995], [0.567, 8.837, 18.098], [2.472, 7.589, 15.618], [7.65, 5.301, 16.449]]}, "structure_after_r2SCAN": {"cell_angstrom": [10.5, 10.5, 29.0], "elements": "O Si Si Si O O O Si O O O Si Si O Si O Si Si Si O Si O O Si O O O Si Si O O O O O Si O O Si O O Si O O O O Si O O Si O O O O Si O Si O O O Si Si O O Si O O O O O O O O Hf O O Hf O O O O Hf O O Hf Hf O Hf O O O Hf O Hf O O O O O Hf O Hf O O O Hf O O Hf O O Hf Hf O O Hf O O O O Hf Hf O O O O Hf O Hf O O Hf O O O Hf O O O Hf O Hf O O Hf In O O O O O O O O In In O In In O In O Lu Lu O", "tags": "11100011111001000110111001011001110001011000001100101011000001110010000121212211121221122211111221212111221211112122221122111122221211222222112111111111111111111111", "positions_angstrom": [[5.629, 3.549, 11.577], [5.344, 4.915, 10.675], [6.554, 7.114, 9.14], [1.159, 3.825, 5.976], [6.919, 7.622, 5.992], [6.469, 1.469, 6.214], [10.272, 4.186, 9.943], [9.249, 3.511, 11.009], [8.862, 5.563, 14.088], [7.365, 0.148, 10.978], [3.82, 8.974, 11.22], [8.874, 3.632, 6.302], [10.361, 4.846, 8.477], [5.378, 1.31, 13.185], [3.841, 4.795, 5.78], [1.033, 4.197, 7.563], [7.846, 0.888, 6.891], [8.258, 0.988, 9.978], [3.42, 10.25, 10.251], [4.77, 3.497, 5.381], [7.801, 4.721, 13.213], [9.853, 0.685, 10.136], [5.92, 8.363, 12.71], [8.081, 8.376, 6.876], [1.217, 0.791, 8.213], [8.378, 4.693, 11.725], [1.856, 8.238, 7.394], [1.896, 0.226, 15.871], [0.562, 10.442, 9.413], [8.982, 2.022, 6.595], [10.392, 9.069, 8.846], [6.627, 5.652, 9.962], [5.885, 8.112, 10.169], [6.396, 5.46, 13.532], [2.26, 1.358, 7.11], [3.602, 4.779, 7.379], [3.718, 9.927, 8.604], [8.618, 5.993, 15.629], [2.317, 4.683, 5.188], [8.177, 2.594, 10.221], [4.61, 2.249, 12.104], [7.567, 8.204, 8.435], [1.594, 2.268, 5.962], [10.159, 4.002, 5.35], [4.715, 6.122, 5.459], [6.066, 3.047, 6.264], [4.636, 6.213, 11.517], [4.04, 1.188, 10.894], [0.318, 7.854, 7.869], [0.245, 6.421, 8.643], [1.803, 10.256, 10.439], [8.157, 9.908, 6.335], [0.42, 3.631, 14.72], [4.162, 3.597, 8.322], [7.842, 3.182, 13.85], [4.998, 7.878, 11.472], [7.372, 3.883, 5.74], [3.384, 2.216, 7.923], [7.768, 0.681, 8.476], [3.17, 9.232, 7.227], [5.41, 7.195, 6.468], [4.149, 4.272, 9.772], [8.799, 0.322, 13.842], [0.739, 5.14, 15.137], [5.585, 6.609, 7.983], [2.811, 0.039, 6.334], [3.552, 3.177, 12.963], [9.612, 7.793, 6.749], [8.996, 4.578, 7.624], [4.389, 8.449, 6.536], [5.712, 3.369, 7.836], [4.081, 6.804, 14.336], [3.865, 10.242, 23.137], [6.521, 9.741, 14.86], [5.337, 10.243, 21.752], [-0.223, 1.583, 17.389], [2.572, 8.5, 23.509], [7.858, 6.742, 21.558], [4.369, 6.343, 18.458], [3.889, 8.58, 19.65], [2.476, 3.087, 19.421], [7.861, 3.242, 21.559], [8.942, 2.309, 16.14], [3.865, 3.243, 23.14], [6.449, 4.996, 22.044], [6.724, 8.495, 19.97], [8.036, 6.682, 19.511], [5.332, 6.744, 21.75], [-0.234, 1.492, 23.56], [-0.234, 8.494, 23.562], [5.418, 1.524, 18.418], [1.413, 2.816, 17.691], [8.072, 3.378, 19.522], [9.174, 1.719, 19.086], [9.119, 5.017, 19.252], [2.612, 10.244, 21.551], [5.013, 8.492, 23.565], [8.022, 7.524, 15.541], [9.117, 3.242, 23.14], [1.841, 5.0, 19.837], [1.199, 4.997, 22.038], [3.882, 1.458, 19.727], [4.156, 3.466, 18.247], [9.983, 2.681, 12.189], [1.202, 1.495, 22.037], [0.081, 6.746, 21.747], [1.379, 1.397, 19.93], [6.452, 1.493, 22.045], [6.755, 1.475, 19.948], [9.264, 10.238, 17.471], [4.763, -0.152, 15.734], [2.653, 6.861, 19.348], [5.337, 3.244, 21.753], [6.583, 4.97, 19.862], [1.201, 8.495, 22.036], [0.086, 10.244, 21.746], [-0.236, 4.994, 23.563], [5.01, 4.994, 23.566], [1.971, 7.34, 17.566], [5.735, 5.043, 17.755], [9.115, 6.744, 23.14], [7.863, 10.237, 21.559], [1.381, 8.611, 19.835], [6.783, 6.851, 17.97], [10.096, 5.751, 16.26], [8.102, 10.19, 19.319], [2.61, 3.245, 21.556], [9.12, 10.241, 23.139], [7.824, 4.996, 23.513], [7.826, 1.495, 23.514], [9.739, 2.157, 14.069], [2.57, 4.999, 23.509], [4.187, -0.158, 17.792], [5.654, 1.536, 16.348], [6.451, 8.493, 22.043], [2.606, 6.753, 21.554], [0.085, 3.246, 21.747], [2.574, 1.496, 23.508], [3.862, 6.745, 23.138], [5.014, 1.493, 23.566], [2.723, -0.206, 19.395], [9.131, 8.327, 19.215], [7.824, 8.493, 23.516], [5.388, 8.404, 18.336], [8.93, 9.466, 15.377], [5.003, 4.261, 15.843], [1.515, -0.024, 17.514], [2.198, 5.103, 15.931], [1.061, 6.298, 14.087], [6.758, 3.186, 17.989], [0.528, 0.934, 15.372], [3.096, 1.358, 15.774], [2.83, 9.592, 15.164], [3.091, 3.334, 16.309], [6.946, 3.028, 15.746], [6.608, 10.176, 18.084], [4.33, 4.915, 13.708], [6.024, 7.531, 14.643], [4.982, 8.361, 16.358], [6.889, -0.089, 12.882], [0.328, 8.698, 15.725], [0.274, 8.572, 17.841], [2.271, 7.443, 15.365], [7.458, 5.07, 16.317]]}, "run_times": ["melt and quench of 2 cells with the learned potential PET-MAD, 64 runs (164 atoms): 2,206 to 5,253 s each on 4 vCPUs (AMD EPYC, Intel Xeon).", "r²SCAN relaxation, 128 runs (164 atoms): 121 to 874 s each on 16 vCPUs (AMD EPYC, Intel Xeon).", "HSE06 single point, 4 runs (164 atoms): 380 to 559 s each on 16 vCPUs (AMD EPYC)."]}